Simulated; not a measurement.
{"formula": "K2PaOsO6", "space_group": "Fm-3m", "property": "relaxed structure and formation energy", "method": {"name": "r²SCAN", "program": "dft", "known_error": "On compounds of Pa to Cm in our tests, with or without rVV10, it missed over 50 measured formation enthalpies by 0.07 to 0.08 eV per atom and 147 volumes by 2.2% on average. Its competing phases and elements may have used any of our builds. Put on one zero, their energies agreed within 0.13 meV per atom in nine of ten, but about one magnetic run in fifty ended in another state."}, "notes": ["A learned potential took the relaxation's first steps, and DFT finished it. No distortion of lower symmetry was looked for, except any that an order of spins or orbitals brings, so the crystal may be unstable against one.", "The values with spin–orbit coupling rest on a further run, with no atom moved and the spins started along c. All the others leave it out. With Pa to Cm we haven't tested the coupling's effect on the formation energy against measurement, and it can differ much between functionals and between programs.", "The hull is built from a list of measured and predicted phases of these elements, in the same method. Most of those were relaxed by a learned potential and then loosely by DFT, which in a few left the potential's cell as it was.", "In our tests the cohesive energies of 22 transition metals missed by 0.4 eV per atom on average, and a compound carries its elements' errors in proportion.", "In our tests the cohesive energies of Th to Cm missed by up to 1 eV per atom.", "The formation energy is relative to bcc K, tetragonal Pa, hcp Os and O₂ molecules.", "Our list of phases has no other structure of this formula, so none was compared.", "Few compounds of Pa have been made, so a missing competing phase is likelier than usual.", "Protactinium has no stable isotope, so this crystal is radioactive.", "Its gap is called direct or indirect in the zone of the magnetic cell, which is twice as large as the crystal's primitive cell and folds its bands.", "The magnetic orders were compared without spin–orbit coupling, which is strong on Os, and can change which is lowest.", "r²SCAN can choose the wrong magnetic order, or give one to a crystal that really has none."], "caution": "Some of these results are doubtful; see the notes after them.", "structure": {"cell": {"a": 8.259}, "sites": [["K", "8c", 0.25, 0.25, 0.25], ["Pa", "4a", 0, 0, 0], ["Os", "4b", 0.5, 0.5, 0.5], ["O", "24e", 0.2628, 0, 0]], "relaxed_in": "r²SCAN", "before_relaxation": {"source": "a calculated one from the Alexandria database", "space_group": "Fm-3m", "cell": {"a": 8.337}, "sites": [["K", "8c", 0.25, 0.25, 0.25], ["Pa", "4a", 0, 0, 0], ["Os", "4b", 0.5, 0.5, 0.5], ["O", "24e", 0.2621, 0, 0]]}}, "values": {"formation_energy_eV_per_atom": -2.429, "energy_above_hull_meV_per_atom": 0, "cohesive_energy_eV_per_atom": 5.75, "band_gap_eV": 0.52, "gap_is_direct": false, "least_direct_gap_eV": 1.05, "density_g_per_cm3": 7.02, "volume_Å3_per_atom": 14.08, "magnetic_order": "antiferromagnetic", "kind_of_order_is_decided_in_this_method": true, "net_moment_μB_per_formula_unit": 0.0, "formation_energy_with_spin_orbit_eV_per_atom": -2.444, "band_gap_with_spin_orbit_eV": 0.5, "dimensions_of_bonding": 3, "is_polar": false, "nearest_neighbours_Å": {"Os–O": 1.96, "Pa–O": 2.17, "K–O": 2.92}, "neighbours": {"K": "12 O at 2.92 Å [KO₁₂ cuboctahedron]", "Pa": "6 O at 2.17 Å [PaO₆ octahedron]", "Os": "6 O at 1.96 Å [OsO₆ octahedron]", "O": "1 Os at 1.96 Å, 1 Pa at 2.17 Å and 4 K at 2.92 Å"}, "shortest_distances_of_other_pairs_Å": {"K–Pa": 3.58, "K–Os": 3.58}, "lowest_mixture_of_other_formulas": [{"formula": "KOsO3", "space_group": "Pn-3", "share_of_atoms": 0.5, "formation_energy_eV_per_atom": -1.479, "structure_is_from": "Alexandria"}, {"formula": "KPaO3", "space_group": "Pm-3m", "share_of_atoms": 0.5, "formation_energy_eV_per_atom": -3.368, "structure_is_from": "the Materials Project"}], "energy_above_that_mixture_meV_per_atom": -6}, "notes_on_the_results": {"notes": ["Through its 6 O, Pa shares corners with 6 Os. Through its 6 O, Os shares corners with 6 Pa. That count leaves out K.", "Without a U, the gap in r²SCAN of a compound with moments on an open d shell can be several times too narrow."]}, "run_times": {"relaxation_and_ground_state": ["The learned potential PET-MAD, first guess at the structure, which DFT may not use (10 atoms): 13 s on 4 vCPUs (Intel Xeon).", "r²SCAN single point, 9 runs: from 8 s (10 atoms, 5×5×5 k-mesh, light settings) to 27 s (20 atoms, 64 k-points, spin-polarised, light settings) on 4 vCPUs (Intel Xeon), summing to 2.4 min.", "r²SCAN single point (20 atoms, 150 k-points, spin-polarised): 13 s on 16 vCPUs (Intel Xeon).", "r²SCAN relaxation (10 atoms, 5×5×5 k-mesh, spin-polarised, 5 steps): 20 s on 4 vCPUs (Intel Xeon).", "r²SCAN relaxation (20 atoms, 64 k-points, spin-polarised, 4 steps): 16 s on 16 vCPUs (Intel Xeon).", "r²SCAN single point with band energies, 2 runs (20 atoms, 150 k-points, spin-polarised): 19 s (bands at 12 k-points) and 32 s (bands at 68 k-points) on 16 vCPUs (Intel Xeon).", "r²SCAN single point with band energies (20 atoms, 36 k-points, bands at 11 k-points, spin-polarised): 27 s on 4 vCPUs (Intel Xeon).", "r²SCAN+SOC single point with band energies (20 atoms, 36 k-points, bands at 11 k-points): 30 s on 16 vCPUs (Intel Xeon).", "Together these used 43 vCPU-minutes."]}}